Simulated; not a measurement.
{"formula": "Al2Se3", "space_group": "Cc", "property": "lattice thermal conductivity", "of": {"temperature_K": 600}, "method": {"name": "the phonons' Boltzmann equation with three-phonon, four-phonon and isotope scattering, and wave-like tunnelling between branches, on forces from r²SCAN", "program": "The DFT code, phono3py 4.13 and FourPhonon 1.3, with our own scripts for the force constants", "known_error": "In our test of r²SCAN near 300 K on 44 crystals that are bonded in three dimensions, it lay typically 13% above single crystals' measured values and 50% above polycrystals', and one in ten was off by a factor of 2."}, "notes": ["The conductivity is a mean over directions, for the perfect lattice as it is at 0 K, whether or not that survives to this temperature.", "The force constants were fitted to the forces in 142 randomly displaced supercells, with Born charges found by perturbation theory with r²SCAN.", "The strongest bonds set the cubic forces' share, which says little of a loosely held atom.", "The carriers' medians are weighted by the heat that each mode carries, and that of the free path needn't be the product of the other two. These medians follow whichever modes still carry the heat, so more scattering can raise them.", "Branches are counted from the lowest at each wavevector.", "The phonons' mesh has 990 wavevectors, and a listed mode's share of the heat is that of all its equivalent wavevectors together. The modes nearest Γ also stand for the longer waves that the mesh misses, so their shares, and those of the lowest frequencies, depend on the mesh. The four-phonon rates are sampled at random, so the lifetime and share of a mode that is scattered mostly that way can be far off.", "Tunnelling between branches is in the conductivity, and is left out of the shares of the heat and of the medians.", "The grains' walls are taken to scatter every phonon. The values by axis within one grain have the bulk crystal's tunnelling.", "An element's sites are numbered in the order in which the structure lists them.", "Wavevectors q are in the reciprocal axes of the conventional cell.", "The remaining notes are on the crystal's structure and ground state.", "The gap in r²SCAN is typically 20 to 30% too narrow, by our tests."], "values": {"conductivity_W_per_m_K": 2.4, "conductivity_by_axis_W_per_m_K": {"a": 2.3, "b": 2.0, "c": 3.2}, "principal_conductivities_W_per_m_K": [2.0, 2.1, 3.2], "isotopically_pure_conductivity_W_per_m_K": 2.5, "conductivity_in_100_nm_grains_W_per_m_K": 1.6, "conductivity_by_axis_within_one_100_nm_grain_W_per_m_K": {"a": 1.6, "b": 1.3, "c": 2.2}, "frequency_below_which_heat_is_carried_in_100_nm_grains_cm-1": {"50%": 46, "90%": 126}, "percent_of_heat_by_the_lowest_three_branches_in_100_nm_grains": 67, "lattice_thermal_diffusivity_mm2_per_s": 1.5, "isochoric_heat_capacity_MJ_per_m3_K": 1.59, "heat_carriers": {"median_free_path_nm": 40, "median_speed_km_per_s": 2.1, "median_lifetime_ps": 18, "percent_of_heat_capacity_that_carries_half_the_heat": 0.74}, "frequency_below_which_heat_is_carried_cm-1": {"50%": 36, "90%": 109}, "percent_of_heat_by_frequency_cm-1": {"0 to 20": 22, "20 to 40": 35, "40 to 60": 20, "60 to 80": 7, "80 to 100": 5, "100 to 120": 4, "120 to 140": 3, "140 to 160": 0, "over 160": 5}, "percent_of_heat_by_branch": {"1": 33, "2": 26, "3": 19, "4": 3, "5": 2, "6": 2, "7 to 30": 16}, "modes_that_carry_the_most_heat": [{"branch": 1, "at": "q = (0, 0, 1/9)", "equivalent_wavevectors": 2, "frequency_cm-1": 14, "speed_km_per_s": 2.4, "lifetime_ps": 130, "percent_of_heat": 2.1}, {"branch": 3, "at": "q = (1/5, 0, −1/9)", "equivalent_wavevectors": 2, "frequency_cm-1": 25, "speed_km_per_s": 4.0, "lifetime_ps": 42, "percent_of_heat": 1.9}, {"branch": 1, "at": "q = (1/5, 1/11, −1/9)", "equivalent_wavevectors": 4, "frequency_cm-1": 17, "speed_km_per_s": 2.2, "lifetime_ps": 79, "percent_of_heat": 1.9}, {"branch": 3, "at": "q = (0, 1/11, 1/9)", "equivalent_wavevectors": 4, "frequency_cm-1": 32, "speed_km_per_s": 4.2, "lifetime_ps": 23, "percent_of_heat": 1.8}, {"branch": 3, "at": "q = (0, 1/11, 0)", "equivalent_wavevectors": 2, "frequency_cm-1": 17, "speed_km_per_s": 3.8, "lifetime_ps": 63, "percent_of_heat": 1.8}, {"branch": 1, "at": "q = (0, 1/11, 1/9)", "equivalent_wavevectors": 4, "frequency_cm-1": 17, "speed_km_per_s": 2.4, "lifetime_ps": 68, "percent_of_heat": 1.7}, {"branch": 1, "at": "q = (0, 1/11, 0)", "equivalent_wavevectors": 2, "frequency_cm-1": 10, "speed_km_per_s": 2.2, "lifetime_ps": 170, "percent_of_heat": 1.7}, {"branch": 3, "at": "q = (1/5, 1/11, −1/9)", "equivalent_wavevectors": 4, "frequency_cm-1": 30, "speed_km_per_s": 3.8, "lifetime_ps": 25, "percent_of_heat": 1.7}], "heat_capacity_weighted_anharmonic_linewidth_percent_of_frequency": 2.3, "cubic_forces_at_classical_thermal_displacements_percent_of_harmonic": 24, "four_phonon_percent_of_heat_carrying_phonons_scattering": 19, "tunnelling_percent_of_conductivity": 6}, "structure": {"cell": {"a": 11.824, "b": 6.78, "c": 7.392, "beta": 121.09}, "sites": [["Al", "4a", 0, 0.0657, 0], ["Al", "4a", 0.1589, 0.4035, 0.4879], ["Se", "4a", 0.0292, 0.4139, 0.1035], ["Se", "4a", 0.2021, 0.0889, 0.6288], ["Se", "4a", 0.3628, 0.4112, 0.1152]], "relaxed_in": "r²SCAN", "starting_structure": "a measured one from the Crystallography Open Database"}, "ground_state": {"method": "r²SCAN", "program": "dft", "energy_above_hull_meV_per_atom": 0, "magnetic_order": "none"}, "notes_on_the_results": {"notes": ["The direction of the lowest principal value lies along b.", "The conductivity would be 27% higher without four-phonon scattering, and unchanged in the relaxation-time approximation.", "Our own correction for the longest sound waves, which phono3py's mesh samples poorly, gives 13% of the conductivity.", "Tunnelling isn't calculated again for the mean values without four-phonon scattering, with one isotope of each element and in grains, but is held at 0.14 W/(m K).", "By the fitted force constants, the lowest optical mode at Γ is 56 cm⁻¹, with 92% of its kinetic energy on Se (69% on Se2 and 18% on Se1); and the lowest mode of the waves that double the cell, at q = (1/2, 1/2, 0), is 44 cm⁻¹, with 82% of its kinetic energy on Se (36% on Se3 and 24% on Se1) and 18% on Al.", "A separate calculation of its harmonic spectrum, by frozen waves, found no imaginary mode at its own wavevectors."]}, "run_times": {"this_property": ["Drawing of randomly displaced supercells: 2 s on 4 vCPUs (AMD EPYC).", "r²SCAN single point, 110 runs: from 8 s (40 atoms, 9 k-points) to 29 s (50 atoms, 12 k-points) on 16 vCPUs, summing to 28 min.", "r²SCAN single point, 36 runs (30 atoms): from 26 s (9 k-points) to 43 s (12 k-points) on 4 vCPUs (AMD EPYC), summing to 19 min.", "r²SCAN DFPT permittivity and Born charges with their ground state (10 atoms, 60 k-points, further k-points of its own for the field's response): 26 s on 16 vCPUs (AMD EPYC).", "phono3py and FourPhonon, phonon Boltzmann transport with three-phonon scattering and randomly sampled four-phonon processes, after a fit of force constants to given forces (10 atoms, 990 three-phonon q-points): 5.1 min on 16 vCPUs (Intel Xeon).", "Together these used 10 vCPU-hours."]}}